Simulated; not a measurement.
{"formula": "Ti5C4O", "space_group": "R-3m", "property": "phonon-limited electrical resistivity", "method": {"name": "Harmonic phonons and their coupling to the electrons by linear response in r²SCAN, without spin–orbit coupling, and then the Boltzmann equation, whose result our own script scales to the converged plasma energy", "program": "dft", "known_error": "In our tests it gave 0.35 to 1.6 times the measured resistivities of 37 compounds, and typically 0.85 times."}, "notes": ["The mesh of phonons stands for a supercell 12 Å wide. The electrons' smearing of 0.4 eV, with which the phonons were calculated, can hide a weak charge-density wave. For the sums over the Fermi surface, the phonons and their coupling were interpolated onto a much denser mesh.", "The resistivity that is given without an axis is the inverse of the conductivity's mean over directions, the mean free path is a mean too, and the plasma energy a root mean square.", "In our tests on 20 superconductors, λ in r²SCAN was typically 1.5 times the value inferred from experiment."], "caution": "Some of these results are doubtful; see the notes after them.", "structure": {"cell": {"a": 3.058, "c": 37.432}, "sites": [["Ti", "3a", 0, 0, 0], ["Ti", "6c", 0, 0, 0.2031], ["Ti", "6c", 0, 0, 0.3988], ["C", "6c", 0, 0, 0.1011], ["C", "6c", 0, 0, 0.2999], ["O", "3b", 0, 0, 0.5]], "relaxed_in": "r²SCAN", "starting_structure": "a calculated one, made by putting other elements into a structure from the Materials Project or the Crystallography Open Database and relaxing it with the learned potential PET-OMat"}, "values": {"resistivity_300K_microohm_cm": 74, "resistivity_by_axis_300K_microohm_cm": {"a": 87, "c": 57}, "resistivity_rise_300K_percent_per_K": 0.45, "resistivity_77K_microohm_cm": 5.1, "resistivity_of_8nm_wire_along_best_of_three_axes_300K_microohm_cm": 68, "current_weighted_mean_free_path_300K_nm": 2.0, "drude_lifetime_300K_fs": 4.5, "electronic_thermal_conductivity_by_wiedemann_franz_300K_W_per_m_K": 9.9, "plasma_energy_eV": 3.8, "plasma_energy_by_axis_eV": {"a": 3.5, "c": 4.4}, "root_mean_square_fermi_speed_1e6_m_per_s": 0.36, "states_of_both_spins_at_fermi_level_per_eV_per_atom": 0.45, "electron_phonon_coupling_lambda": 1.08, "transport_electron_phonon_coupling": 1.21, "phonon_energy_below_which_half_of_the_transport_coupling_lies_meV": 31, "phonon_energy_below_which_half_of_the_resistivity_at_77K_lies_meV": 24}, "ground_state": {"method": "r²SCAN", "program": "dft", "energy_above_hull_meV_per_atom": 38, "magnetic_order": "none"}, "notes_on_the_results": {"notes": ["The density of states is averaged over much less than 0.1 eV, and a mean over that range differs from it.", "In μΩ cm, the resistivity is 1207 times the transport coupling, λ_tr, over the square of the plasma energy in eV, times 0.82 for how fully 300 K excites the phonons, and times 0.92 for the rest: the current favours the states that scatter least, and the bands change within kT of the Fermi level. The rise with temperature and the value at 77 K are by Ziman's formula, which at 77 K lay 10 to 80% above the full Boltzmann equation in our tests.", "The mean free path is so short that a real crystal's resistivity would begin to saturate, below the value given. The wire is a square one along c, the best of three directions at right angles, whose walls scatter every electron diffusely. Wires in other directions may differ: in our two tests on cubic metals, they gave up to 7% more in NiAl, and about twice as much in ReO₃.", "The mean free path isn't scaled to the converged plasma energy, and its convergence with the mesh for the Fermi surface wasn't checked. With an eighth of the points on the mesh for the Fermi surface, the resistivity comes out 3% lower, and changes by up to 4% along single directions, and the wire's differs by 3%. The full mesh's density of states is within 3% of the converged one. The phonons' own mesh wasn't refined. At q = (0, 0, 1.5) and q = (0.5, 0, 0.5) in the reciprocal axes of the cell that is given, where a distortion would double the primitive cell, the phonons are merely interpolated, so an instability there could be missed.", "The remaining notes are on the crystal's structure and ground state.", "Another structure of this formula, one built by analogy with a form of Hf₅C₄O, in space group C2/m, lies 31 meV per atom below the crystal."]}, "run_times": {"this_property": ["r²SCAN single point, 2 runs (10 atoms): 6 s (121 k-points) and 14 s (1,024 k-points) on 4 vCPUs (AMD EPYC).", "r²SCAN relaxation (10 atoms, 400 k-points, 4 steps): 8 s on 16 vCPUs (AMD EPYC).", "r²SCAN DFPT electron–phonon coupling with its ground state, Boltzmann resistivity and Eliashberg equations (10 atoms, 432 k-points, 16-point q-mesh, 8,192-point fine k- and q-mesh): 28 min on 60 vCPUs (Intel Xeon).", "Together these used 28 vCPU-hours."]}}